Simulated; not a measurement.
{"formula": "MgAu", "space_group": "Pm-3m", "property": "orbital make-up of the electronic states", "method": {"name": "r²SCAN, with Löwdin's projections of the states", "program": "our DFT code", "known_error": "In our tests on 61 crystals, our DFT code and VASP agreed within 0.05 eV on a centre and 1 point on a share nine times in ten, but another choice of orbitals often changes a share by 10 to 60% of itself, and typically moves a centre by 0.1 eV, or by 0.3 for an early metal's d and 0.7 for a metal's p."}, "notes": ["Our DFT code projects the states on free atoms' orbitals, made orthogonal by Löwdin's method, and our own script averages over energy, so counts and shares are approximate.", "A shell's centre is the mean energy of the middle 80% of its filled states, over all its element's atoms, and its marks are the means around their 10% and 90% points. Its count includes its share of the bonds, so a formally empty shell has one too.", "Energies are from the Fermi level, and states are counted down to −12 eV. A shell may have gaps between its marks, so its centre is a mean and needn't be a level. Weight in a distant band can pull a mark far out, and the centre too.", "Densities of states are of both spins, and are converged to about 5%, except beside narrow peaks and in dips. Those at the Fermi level are averaged over about 0.1 eV, so beside a steep edge they take in its tail.", "These states are calculated without spin–orbit coupling, which would split Au 5d."], "caution": "Some of these results are doubtful; see the notes after them.", "values": {"filled_shells": {"Au 5d": {"electrons_per_atom": 9.8, "centre_eV": -5.08, "lower_mark_eV": -6.1, "upper_mark_eV": -3.9}}, "states_at_the_fermi_level_per_eV_per_atom": 0.27, "mean_states_per_eV_per_atom_in_ranges_from_the_fermi_level": {"−1.5 to 0 eV": 0.27, "−0.3 to 0 eV": 0.27, "0 to 0.3 eV": 0.27, "0 to 1.5 eV": 0.26}, "shares_at_the_fermi_level_percent": {"Au 5d": 9, "the rest": 91}, "states_at_the_fermi_level_per_eV_per_atom_of_its_element": {"Au 5d": 0.046}}, "structure": {"cell": {"a": 3.271}, "sites": [["Mg", "1a", 0, 0, 0], ["Au", "1b", 0.5, 0.5, 0.5]], "relaxed_in": "r²SCAN", "starting_structure": "a measured one from the Crystallography Open Database"}, "ground_state": {"method": "r²SCAN", "program": "our DFT code", "energy_above_hull_meV_per_atom": 0, "magnetic_order": "none"}, "notes_on_the_results": {"notes": ["Within 1.5 eV of the Fermi level the density of states, per eV and atom and averaged over about 0.1 eV, is highest (0.29) at −1.15 eV. Within 1.5 eV of the Fermi level it is lowest (0.25) at the lower end of that range.", "The rest of the states lies in shells that aren't named, such as most elements' outer s, or in no orbital, as between the atoms. At the Fermi level it is so large that the named shells are a poor description. Most metals' empty p shells aren't projected on, so their neighbours' counts and shares take in part of that weight.", "The remaining notes are on the crystal's structure and ground state.", "Learned potentials relaxed some other structures of this formula and put them higher, and DFT didn't calculate them, so one may still be lower."]}, "run_times": {"this_property": ["Our DFT code, r²SCAN single point with density of states (2 atoms, 11×11×11 k-mesh, 20×20×20 k-mesh for the density of states): 2 s on 4 vCPUs (AMD EPYC)."]}}